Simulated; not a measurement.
{"formula": "Be3Al2Si6O18", "space_group": "P6/mcc", "property": "relaxed structure and formation energy", "method": {"name": "r²SCAN", "program": "dft", "known_error": "On oxides and halides in our tests, it missed measured formation enthalpies by 0.07 eV per atom and volumes by 1% on average. Its competing phases and elements may have used any of our builds. Put on one zero, their energies agreed within 0.13 meV per atom in nine of ten, but about one magnetic run in fifty ended in another state."}, "notes": ["A learned potential took the relaxation's first steps, and DFT finished it. No distortion of lower symmetry was looked for, except any that an order of spins or orbitals brings, so the crystal may be unstable against one.", "The hull is built from a list of measured and predicted phases of these elements, in the same method. Most of those were relaxed by a learned potential and then loosely by DFT, which in a few left the potential's cell as it was.", "A label such as O1 counts that element's sites, in the structure's order.", "The formation energy is relative to hcp Be, fcc Al, diamond Si and O₂ molecules.", "Our list of phases has no other structure of this formula, so none was compared.", "The gap in r²SCAN is typically 20 to 30% too narrow, by our tests."], "values": {"formation_energy_eV_per_atom": -3.075, "energy_above_hull_meV_per_atom": 0, "cohesive_energy_eV_per_atom": 6.44, "band_gap_eV": 6.14, "gap_is_direct": false, "least_direct_gap_eV": 6.22, "density_g_per_cm3": 2.63, "volume_Å3_per_atom": 11.68, "magnetic_order": "none", "dimensions_of_bonding": 3, "is_polar": false, "nearest_neighbours_Å": {"Si–O": 1.6, "Be–O": 1.65, "Al–O": 1.91}, "neighbours": {"Be": "4 O at 1.65 Å [BeO₄, with angles of 91, 109 and 132°]", "Al": "6 O at 1.91 Å [AlO₆ octahedron, angles 76 to 97°]", "Si": "4 O (2 at 1.60 and 2 at 1.62 Å) [SiO₄ tetrahedron]", "O1": "2 Si at 1.60 Å (168° apart)", "O2": "1 Si at 1.62 Å, 1 Be at 1.65 Å and 1 Al at 1.91 Å"}, "shortest_distances_of_other_pairs_Å": {"Be–Al": 2.66, "Be–Si": 2.93, "Si–Si": 3.18, "Al–Si": 3.28}, "lowest_mixture_of_other_formulas": [{"formula": "SiO2", "space_group": "P3_221", "share_of_atoms": 0.517, "formation_energy_eV_per_atom": -3.021, "structure_is_from": "the Materials Project"}, {"formula": "BeAl2O4", "space_group": "Pnma", "share_of_atoms": 0.241, "formation_energy_eV_per_atom": -3.232, "structure_is_from": "the Materials Project"}, {"formula": "Be2SiO4", "space_group": "R-3", "share_of_atoms": 0.241, "formation_energy_eV_per_atom": -3.012, "structure_is_from": "the Materials Project"}], "energy_above_that_mixture_meV_per_atom": -5}, "measured": ["Measured at an unlisted temperature: a = 9.208 Å and c = 9.188 Å (Hazen et al., American Mineralogist 71, 977, 1986; COD 9001018). The relaxed volume is 0.4% larger. In the measured cell, the relaxed fractional coordinates put every atom within 0.01 Å of its measured place.", "The measured Debye temperature is 799 K, from the elastic constants, on a single crystal (assessed by Robie, USGS Open-File Report 88-663, 1988).", "The measured heat capacity is 14.41 J/(K·mol of atoms), at 298 K (quoted by Pilati et al., American Mineralogist, 1997).", "The measured linear thermal expansion is (0.7 ± 0.13) × 10⁻⁶/K, at 300 K, from the lattice constants (quoted by Prencipe et al., Physics and Chemistry of Minerals, 2010).", "The measured refractive index is 1.563, for light polarised in the basal plane, for sodium light, by refractometry, on a single crystal (Flanigen et al., American Mineralogist, 1967).", "The measured birefringence is 0.003, for sodium light, by refractometry, on a single crystal (Flanigen et al., American Mineralogist, 1967).", "Measured: band gap 8.9 eV (single crystal, 300 K, estimate from VUV reflection and luminescence excitation spectra).", "Measured: density 2.71 g/cm³ (beryl).", "Measured: density 2.66 g/cm³ (beryl).", "Measured: density 2.69 g/cm³ (beryl, aquamarine).", "Measured: formation enthalpy -9007 kJ/mol (beryl, 298 K).", "Measured: volume 11.64 Å³/atom (diffraction).", "Measured: volume 11.63 Å³/atom (diffraction)."], "structure": {"cell": {"a": 9.215, "c": 9.212}, "sites": [["Be", "6f", 0.5, 0, 0.25], ["Al", "4c", "1/3", "2/3", 0.25], ["Si", "12l", 0.1157, 0.3881, 0], ["O", "12l", 0.0738, 0.7633, 0], ["O", "24m", 0.1453, 0.4991, 0.1454]], "relaxed_in": "r²SCAN", "before_relaxation": {"source": "a measured one from the Crystallography Open Database", "space_group": "P6/mcc", "cell": {"a": 9.208, "c": 9.188}, "sites": [["Be", "6f", 0.5, 0, 0.25], ["Al", "4c", "1/3", "2/3", 0.25], ["Si", "12l", 0.1159, 0.3876, 0], ["O", "12l", 0.0734, 0.7631, 0], ["O", "24m", 0.1456, 0.4985, 0.1453]]}}, "notes_on_the_results": {"notes": ["Through its 4 O, Be shares edges with 2 Al, and corners with 4 Si. Through its 6 O, Al shares edges with 3 Be, and corners with 6 Si. Through its 4 O, Si shares corners with 2 Be, 2 Al and 2 Si (Si–O–Si 168°).", "The relaxed crystal is itself among the listed phases, one from the Materials Project, and the Materials Project or the COD lists a sample in its space group.", "No moments survive from a start with parallel spins.", "The band gap is indirect, from K to Γ. The least direct gap lies at Γ."]}, "run_times": {"relaxation_and_ground_state": ["The learned potential PET-MAD, first guess at the structure, which DFT may not use (58 atoms): 14 s on 4 vCPUs (Intel Xeon).", "r²SCAN single point (58 atoms, 3×3×3 k-mesh, spin-polarised): 10 s on 16 vCPUs (AMD EPYC).", "r²SCAN single point (58 atoms, 4×4×4 k-mesh): 44 s on 4 vCPUs (Intel Xeon 6975P-C).", "r²SCAN relaxation (58 atoms, 3×3×3 k-mesh, 4 steps): 35 s on 16 vCPUs (AMD EPYC).", "r²SCAN single point with band energies (58 atoms, 3×3×3 k-mesh, bands at 40 k-points): 32 s on 16 vCPUs (AMD EPYC).", "r²SCAN single point with band energies, 2 runs (58 atoms, 3×3×3 k-mesh): 24 s (bands at 14 k-points) and 36 s (bands at 12 k-points) on 4 vCPUs.", "Together these used 28 vCPU-minutes."]}}